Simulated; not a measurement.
{"formula": "NaAu(IO3)4", "space_group": "P1", "property": "electric field gradients and quadrupole couplings", "method": {"name": "r²SCAN", "program": "dft", "known_error": "These runs use's own PAW data, which differ from the ground state's."}, "notes": ["The gradients are for atoms at rest. Vzz is the tensor's principal value of largest size. A coupling is the size of eQVzz/h, for the isotope's tabulated quadrupole moment Q (Stone, IAEA, INDC(NDS)-0833, 2021). A site's number counts its element's sites in the structure's order.", "Spin–orbit coupling is left out, which can move the gradients at and beside Au and I. In our tests it moved some heavy elements' by next to nothing, and Bi's in Bi₂Se₃ by over half.", "The remaining notes are on the crystal's structure and ground state.", "A real form can lie above another if it is made at high pressure or temperature. DFT can also misrank two forms, as r²SCAN puts rutile above anatase, and hcp Co above bcc.", "In our tests on compounds of Rh, Ir, Pd, Pt or Au with oxygen or a halogen, the gap in r²SCAN was typically 30 to 50% narrower than HSE06's, which may itself be too wide."], "caution": "Some of these results are doubtful; see the notes after them.", "values": {"sites": {"Na": {"Vzz_1e21_V_per_m2": -0.81, "asymmetry": 0.66, "isotope": "23Na", "quadrupole_coupling_size_MHz": 2.04, "highest_NQR_line_MHz": 1.09}, "Au": {"Vzz_1e21_V_per_m2": 14.1, "asymmetry": 0.29, "Vzz_axis": "at 85° to its shortest bond (to O)", "isotope": "197Au", "quadrupole_coupling_size_MHz": 187, "highest_NQR_line_MHz": 94.6}, "I1": {"Vzz_1e21_V_per_m2": -55.9, "asymmetry": 0.35, "isotope": "127I", "quadrupole_coupling_size_MHz": 930, "highest_NQR_line_MHz": 272}, "I2": {"Vzz_1e21_V_per_m2": -58.4, "asymmetry": 0.31, "isotope": "127I", "quadrupole_coupling_size_MHz": 971, "highest_NQR_line_MHz": 286}, "I3": {"Vzz_1e21_V_per_m2": -54.1, "asymmetry": 0.14, "isotope": "127I", "quadrupole_coupling_size_MHz": 900, "highest_NQR_line_MHz": 269}, "I4": {"Vzz_1e21_V_per_m2": -56.1, "asymmetry": 0.33, "isotope": "127I", "quadrupole_coupling_size_MHz": 933, "highest_NQR_line_MHz": 274}, "O1": {"Vzz_1e21_V_per_m2": 13.7, "asymmetry": 0.26, "isotope": "17O", "quadrupole_coupling_size_MHz": 8.5, "highest_NQR_line_MHz": 2.52}, "O2": {"Vzz_1e21_V_per_m2": -14.6, "asymmetry": 0.96, "isotope": "17O", "quadrupole_coupling_size_MHz": 9.07, "highest_NQR_line_MHz": 2.41}, "O3": {"Vzz_1e21_V_per_m2": -15.1, "asymmetry": 0.86, "isotope": "17O", "quadrupole_coupling_size_MHz": 9.35, "highest_NQR_line_MHz": 2.53}, "O4": {"Vzz_1e21_V_per_m2": 14.3, "asymmetry": 0.09, "isotope": "17O", "quadrupole_coupling_size_MHz": 8.82, "highest_NQR_line_MHz": 2.64}, "O5": {"Vzz_1e21_V_per_m2": -14.7, "asymmetry": 0.92, "isotope": "17O", "quadrupole_coupling_size_MHz": 9.1, "highest_NQR_line_MHz": 2.44}, "O6": {"Vzz_1e21_V_per_m2": 14.4, "asymmetry": 0.97, "isotope": "17O", "quadrupole_coupling_size_MHz": 8.91, "highest_NQR_line_MHz": 2.37}, "O7": {"Vzz_1e21_V_per_m2": 13.8, "asymmetry": 0.22, "isotope": "17O", "quadrupole_coupling_size_MHz": 8.52, "highest_NQR_line_MHz": 2.53}, "O8": {"Vzz_1e21_V_per_m2": 14.1, "asymmetry": 0.1, "isotope": "17O", "quadrupole_coupling_size_MHz": 8.76, "highest_NQR_line_MHz": 2.62}, "O9": {"Vzz_1e21_V_per_m2": 15.0, "asymmetry": 0.16, "isotope": "17O", "quadrupole_coupling_size_MHz": 9.29, "highest_NQR_line_MHz": 2.77}, "O10": {"Vzz_1e21_V_per_m2": 13.9, "asymmetry": 0.34, "isotope": "17O", "quadrupole_coupling_size_MHz": 8.58, "highest_NQR_line_MHz": 2.52}, "O11": {"Vzz_1e21_V_per_m2": 14.8, "asymmetry": 0.23, "isotope": "17O", "quadrupole_coupling_size_MHz": 9.18, "highest_NQR_line_MHz": 2.72}, "O12": {"Vzz_1e21_V_per_m2": 13.2, "asymmetry": 0.38, "isotope": "17O", "quadrupole_coupling_size_MHz": 8.15, "highest_NQR_line_MHz": 2.38}}}, "structure": {"cell": {"a": 5.56, "b": 7.022, "c": 8.223, "alpha": 106.17, "beta": 95.71, "gamma": 110.17}, "sites": [["Na", "1a", -0.0083, -0.007, 0.0094], ["Au", "1a", 0.2297, 0.0044, 0.464], ["I", "1a", 0.3263, 0.6311, 0.1607], ["I", "1a", 0.331, 0.7065, 0.6967], ["I", "1a", 0.6397, 0.3518, 0.8476], ["I", "1a", 0.708, 0.3058, 0.3309], ["O", "1a", 0.0369, 0.382, 0.0881], ["O", "1a", 0.089, 0.7833, 0.5749], ["O", "1a", 0.1112, 0.7863, 0.2296], ["O", "1a", 0.1803, 0.7228, 0.8811], ["O", "1a", 0.3134, 0.233, 0.691], ["O", "1a", 0.3508, 0.2209, 0.3452], ["O", "1a", 0.4657, 0.6452, 0.3725], ["O", "1a", 0.4893, 0.3127, 0.0283], ["O", "1a", 0.6051, 0.9645, 0.7715], ["O", "1a", 0.6492, 0.6214, 0.8821], ["O", "1a", 0.7081, 0.046, 0.221], ["O", "1a", 0.8456, 0.3395, 0.5509]], "relaxed_in": "r²SCAN", "starting_structure": "a measured one from the Crystallography Open Database"}, "ground_state": {"method": "r²SCAN", "program": "dft", "energy_above_hull_meV_per_atom": 7, "magnetic_order": "none"}, "notes_on_the_results": {"notes": ["By Löwdin's projections in the DFT code, Au's d orbitals hold 8.97 electrons, and dxy + dx²−y² − (dxz + dyz)/2 − dz² is −0.73, with z along the axis of Vzz. These counts move charge from anions to cations, so they compare only between sites with like neighbours, and to about 0.03 electron. A positive imbalance makes Vzz more positive, but uneven p orbitals, which aren't counted, often outweigh it.", "The gradient at Au is less sure than the known error says. Those of linear gold(I) were 11 to 38% too small, and those of square-planar gold(III) up to 1.9 mm/s off, most of all where the measured one is near zero.", "Where the asymmetry is near 1, Vzz's sign and axis say little.", "The remaining notes are on the crystal's structure and ground state.", "The crystal lies 7 meV per atom above another structure of this formula, a measured one (COD 4336341) in space group P2_1/c."]}, "run_times": {"this_property": ["r²SCAN single point with electric field gradients (18 atoms, 140 k-points): 1.8 min on 4 vCPUs (Intel Xeon).", "r²SCAN single point (18 atoms, 140 k-points): 28 s on 16 vCPUs (AMD EPYC).", "Together these used 14 vCPU-minutes."]}}